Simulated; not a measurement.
{"formula": "YMnNiP2", "space_group": "I-4m2", "property": "magnetic ground state among collinear orders", "method": {"name": "r²SCAN", "program": "dft", "known_error": "On metals of V to Ni other than oxides and halides in our tests, it told rightly whether a magnet has a net moment or is an antiferromagnet in 82 of 96, made strong magnets' net moments 14% too large on average, and gave moments to 13 of 22 that have no magnetic order. Its competing phases and elements may have used any of our builds. Put on one zero, their energies agreed within 0.13 meV per atom in nine of ten, but about one magnetic run in fifty ended in another state."}, "notes": ["The moments are spins alone, and a site's is that within a sphere whose radius is about 0.4 of its atom's shortest bond.", "Plain r²SCAN's moments in the antiferromagnetic metals that we tested were about right where the measured ones are large, but 1 to 2 μB too high where those are about 2 μB or less. Plain r²SCAN also gives moments, small or large, to many metals that have no magnetic order."], "caution": "Some of these results are doubtful; see the notes after them.", "structure": {"cell": {"a": 3.853, "c": 9.999}, "sites": [["Y", "2a", 0, 0, 0], ["Mn", "2c", 0, 0.5, 0.25], ["Ni", "2d", 0, 0.5, 0.75], ["P", "4e", 0, 0, 0.3783]], "relaxed_in": "r²SCAN", "starting_structure": "a calculated one from the Alexandria database"}, "values": {"magnetic_order": "antiferromagnetic", "kind_of_order_is_decided_in_this_method": true, "net_moment_μB_per_formula_unit": 0.0, "site_moments_μB": {"Mn": [3.01, -3.01], "Ni": [0.2, -0.2]}, "list_of_orders": [{"order": "the ground state's order (spins opposed in none of the Mn–Mn pairs at 3.87 Å and all at 5.62 Å)", "energy_meV_per_magnetic_atom": -22}, {"order": "parallel spins", "energy_meV_per_magnetic_atom": 0}, {"order": "spins opposed in all of the Mn–Mn pairs at 3.87 Å and half at 5.62 Å", "energy_meV_per_magnetic_atom": 23}, {"order": "spins opposed in half of the Mn–Mn pairs at 3.87 Å and half at 5.62 Å", "energy_meV_per_magnetic_atom": 49}]}, "ground_state": {"method": "r²SCAN", "program": "dft", "energy_above_hull_meV_per_atom": 154}, "notes_on_the_results": {"notes": ["By their coarse meshes of k-points, the list's energies can be several meV off.", "Spins are parallel out to 5.45 Å, and opposed in all of the Mn–Mn pairs at 5.69 Å and in none at 7.71 Å. The spins form alternating (001) layers, 5.0 Å apart.", "This is the lowest state found from five collinear starts. The list's distances and energies, per Mn, are from rougher runs with fewer k-points, on the structure relaxed from parallel spins. With the two compared states relaxed and with the full k-points, this state lies 30 meV per Mn below parallel spins. The list leaves out the state without moments, which lies at +403."]}}